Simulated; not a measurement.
{"formula": "K2PuBr6", "space_group": "C2/m", "property": "magnetic ground state among collinear orders", "method": {"name": "r²SCAN+U (U = 1 eV on Pu)", "program": "dft", "known_error": "Our tests don't give its error for the magnetic order of a compound of Np or Pu, and it can choose the wrong order, or give one to a crystal that really has none."}, "notes": ["The moments are spins alone, and a site's is that within a sphere whose radius is about 0.4 of its atom's shortest bond.", "A label such as Br1 counts that element's sites, in the structure's order.", "The values with spin–orbit coupling rest on a further run, with no atom moved and the spins started along c. All the others leave it out. A small change in an actinide's spin doesn't show that the coupling matters little.", "The moments on plutonium are the spins alone, without the orbital moment, which opposes the spin and is usually as large or larger. The real moments on plutonium, and their order, may be quite different, or they may vanish."], "caution": "Some of these results are doubtful; see the notes after them.", "values": {"magnetic_order": "antiferromagnetic", "kind_of_order_is_decided_in_this_method": true, "net_moment_μB_per_formula_unit": 0.0, "site_moments_μB": {"Pu": [4.03, -4.03], "Br1": [0.04, -0.04], "Br2": [0.04, -0.04]}, "with_spin_orbit": {"sizes_of_spin_moments_μB": {"Pu": 3.83}}, "without_it_on_the_same_k_points": {"sizes_of_spin_moments_μB": {"Pu": 4.03}}, "list_of_orders": [{"order": "the ground state's order (spins opposed in 2/3 of the Pu–Pu pairs at 7.59 Å and none at 7.81 Å)", "energy_meV_per_magnetic_atom": -0.7}, {"order": "spins opposed in 2/3 of the Pu–Pu pairs at 7.59 Å and all at 7.81 Å", "energy_meV_per_magnetic_atom": -0.6}, {"order": "parallel spins", "energy_meV_per_magnetic_atom": 0}, {"order": "spins opposed in none of the Pu–Pu pairs at 7.59 Å and all at 7.81 Å", "energy_meV_per_magnetic_atom": 0.6}]}, "structure": {"cell": {"a": 13.157, "b": 7.59, "c": 7.815, "beta": 123.87}, "sites": [["K", "4i", 0.2367, 0, 0.7181], ["Pu", "2a", 0, 0, 0], ["Br", "4i", 0.2465, 0, 0.1523], ["Br", "8j", 0.0503, 0.2498, 0.2948]], "relaxed_in": "r²SCAN+U (U = 1 eV on Pu)", "starting_structure": "a calculated one, made by putting other elements into a structure from the Materials Project or the Crystallography Open Database and relaxing it with the learned potential PET-OMat"}, "ground_state": {"method": "r²SCAN+U", "program": "dft", "energy_above_hull_meV_per_atom": 13}, "notes_on_the_results": {"notes": ["By their coarse meshes of k-points, the list's energies can be several meV off.", "The crystal lies 13 meV per atom above another structure of this formula, one from Alexandria in space group P2_1/c.", "Spins are opposed in 2/3 of the Pu–Pu pairs at 7.59 Å and in none at 7.81 Å. The spins form alternating (110) layers, 6.2 Å apart. With its spins parallel, the net moment is 4.00 μB per formula unit, which counts the spin outside the spheres too. The spins lie 7.6 Å or more apart and hardly couple, so they would be paramagnetic at all but the lowest temperatures.", "This is the lowest state found from six collinear starts. The list's distances and energies, per Pu, are from rougher runs with fewer k-points, on the structure relaxed from parallel spins. With the full k-points, and relaxed only where that promised a gain, this state lies 0.8 meV per Pu below parallel spins. Relaxing this order promised next to no gain, so its structure is the one to which the parallel start relaxed.", "The electrons with a U may settle in several states, and this is the lowest that a search found in this cell."]}}